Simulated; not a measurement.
{"molecule": "ZnCl(OCH2CF3)", "what": "The cross section and rate for the ionisation of chloro(2,2,2-trifluoroethoxo)zinc by electrons, with its polarisability, in the gas", "formula": "C2H2ClF3OZn", "ligands": {"OCH2CF3": "2,2,2-trifluoroethoxo"}, "about": "Each species is calculated as one molecule in vacuum, in its lowest form found. Molecules are chosen to fill series, and some have never been made.", "series": ["The ions of ZnClX, in the gas"], "method": {"structure": "The lowest form found of the neutral, a singlet, from starts that the learned potential OrbMol-v2 proposed. It was relaxed in ωB97X-D3(BJ), in PySCF.", "cross_section": "The binary-encounter-Bethe (BEB) model of Kim and Rudd (Phys. Rev. A 50, 3954), a formula with no fitted constant, on the binding and kinetic energies of Hartree–Fock orbitals from PySCF 2.15.1. Those are in def2-TZVP. The level with the largest share (56%) of the orbital that ωB97X-D3(BJ)'s ion lacks is moved to ωB97M-V's vertical ionisation energy, as is any that lies above that, and the others keep Hartree–Fock's energies, which are often too deep. The rates depend strongly on those levels, so they're rougher than the peak. It's the total over all the ions that a collision gives, but leaves out excitation followed by autoionisation. Orbitals of like energies are listed together. Atoms beyond Ne have that basis uncontracted, and SBKJC core potentials, after Huo and Kim (Chem. Phys. Lett. 319, 576). Ionisation from those cores is left out.", "on_G₀W₀'s_levels": "The same sum, on ωB97X-D3(BJ)'s orbitals in that basis, with their binding energies from PySCF's G₀W₀ (density-fitted, by analytic continuation), and with no level moved. Each estimates a band of the photoelectron spectrum, without spin–orbit coupling, though beyond about 20 eV a real band often breaks up into satellites. Levels that DFT puts deeper than 40 eV only keep DFT's energies, and are marked so. A level's make-up is Löwdin's, in the free atoms' orbitals.", "dipole_and_polarisability": "ωB97M-V without its VV10 term, in PySCF, with all electrons in x2c-TZVPPall and diffuse functions. The polarisability is the electronic part alone, from the dipole in small static fields."}, "checks_against_measurements": ["On 13 measured peak cross sections of main-group molecules (etchants, CO2 and halides of Si, Ga, Ge and Sn), BEB on Hartree–Fock's levels is off by a mean of 1.54 Å² (20.6%), and it misses the limits that were set beforehand (20% in values, 50% in their differences, and 85% of those with the right sign). Its mean signed error is -9.8%, and its largest is 3.71 Å². Its differences between related molecules are 38% off, and 10 of the 11 that are clearly not zero have the right sign. On those 13, BEB on G₀W₀'s levels is off by 22.7%, and misses the limits too. On 7 more (alcohols, oxides of nitrogen and C2H2), which are too few to judge, the two are off by 12.5% and 20.6%, or 16.1% and 19.5% with a rough value for SiMe4.", "The rates, and the cross sections away from the peak, aren't checked.", "On 240 measured photoelectron bands up to 20 eV, of 50 small closed-shell molecules with no metal (matched in order), G₀W₀ is off by a mean of 0.24 eV (1.6%) and at most 1.0 eV, which passes the limit of 3% that was set beforehand. On 58 measured first bands of closed shells, many with heavy atoms, G₀W₀ is off by a mean of 0.15 eV (1.3%) and at most 0.5 eV, which passes the limit of 3% that was set beforehand. Radicals' aren't checked.", "On 16 measured polarisabilities (of hydrides, halides, three metallocenes and OsO4), ωB97M-V is off by a mean of 0.31 Å³ (3.6%), which passes the limit of 6% that was set beforehand, as do its trends. It had no case like this one, so this counts as unchecked."], "vertical_ionisation_energy_eV": {"ωB97M-V": 10.71, "PBE0-D3(BJ)": 10.42, "r²SCAN-D4": 10.13, "B2GP-PLYP-D3(BJ)": 10.83}, "Hartree–Fock_orbitals_[binding_eV,kinetic_eV,electrons]": [[12.2, 43.2, 2, "moved to the ionisation energy"], [12.4, 27.2, 2], [12.7, 41.7, 2], [12.9, 59.8, 2], [13.8, 32.7, 2], [16.6, 72.0, 2], [16.8, 57.5, 2], [17.4, 51.6, 2], [18.2, 93.9, 2], [18.7, 88.2, 4], [19.9, 83.6, 4], [21.4, 88.8, 2], [22.8, 115.1, 4], [23.0, 199.5, 2], [23.2, 293.2, 6], [23.3, 263.0, 2], [25.3, 75.8, 2], [28.5, 61.5, 2], [29.1, 23.7, 2], [36.5, 69.5, 2], [44.9, 105.2, 4], [47.4, 91.3, 2], [107.7, 151.1, 6], [159.9, 79.1, 2], [310.6, 436.2, 4], [559.2, 794.5, 2], [717.2, 1013.3, 6]], "BEB_cross_section_Å²": {"12 eV": 0.121, "15 eV": 0.959, "20 eV": 2.85, "30 eV": 6.62, "50 eV": 10.7, "70 eV": 12.3, "100 eV": 12.8, "200 eV": 11.4, "500 eV": 7.5, "1000 eV": 4.8}, "its_peak": {"eV": 100, "Å²": 12.8}, "BEB_rate_coefficient_for_Maxwellian_electrons_m³_per_s": {"kT = 2 eV": {"value": 1.3e-16, "with_the_methods'_highest_and_lowest_ionisation_energies": [1.3e-16, 1.6e-16]}, "kT = 3 eV": {"value": 1.3e-15, "with_the_methods'_highest_and_lowest_ionisation_energies": [1.3e-15, 1.5e-15]}, "kT = 5 eV": {"value": 1.1e-14, "with_the_methods'_highest_and_lowest_ionisation_energies": [1e-14, 1.1e-14]}, "kT = 10 eV": {"value": 6.6e-14, "with_the_methods'_highest_and_lowest_ionisation_energies": [6.5e-14, 6.8e-14]}}, "on_G₀W₀'s_levels": {"G₀W₀_levels_[binding_eV,kinetic_eV,electrons,make-up]": [[11.0, 65.6, 2, "69% O 2p"], [11.6, 60.7, 2, "54% O 2p, 22% Cl 3p"], [11.9, 28.9, 2, "87% Cl 3p"], [11.9, 35.2, 2, "79% Cl 3p"], [13.3, 40.3, 2, "76% Cl 3p"], [14.9, 81.0, 2, "52% F 2p, 22% C 2p"], [15.6, 91.1, 4, "66% F 2p"], [15.7, 74.7, 2, "60% F 2p"], [16.3, 95.9, 2, "79% F 2p"], [16.7, 74.3, 2, "60% F 2p, 20% C 2p"], [17.4, 83.7, 4, "82% F 2p"], [18.3, 213.7, 2, "64% Zn 3d"], [18.6, 285.1, 8, "93% Zn 3d"], [19.5, 104.4, 2, "27% F 2p, 22% C 2p"], [20.7, 76.2, 4, "70% F 2p"], [22.7, 72.1, 2, "45% F 2p"], [24.8, 19.3, 2, "90% Cl 3s"], [25.1, 63.6, 2, "29% C 2s, 20% C 2p"], [31.2, 69.6, 2, "62% O 2s"], [38.7, 105.6, 4, "82% F 2s"], [41.4, 89.6, 2, "68% F 2s, 20% C 2s"], [91.9, 150.4, 6, "100% Zn 3p", "DFT's"], [139.1, 78.7, 2, "100% Zn 3s", "DFT's"], [284.3, 435.7, 4, "100% C 1s", "DFT's"], [523.1, 793.9, 2, "100% O 1s", "DFT's"], [675.3, 1012.8, 6, "100% F 1s", "DFT's"]], "BEB_cross_section_Å²": {"12 eV": 0.105, "15 eV": 1.13, "20 eV": 3.49, "30 eV": 7.9, "50 eV": 12.5, "70 eV": 14.1, "100 eV": 14.7, "200 eV": 13.0, "500 eV": 8.56, "1000 eV": 5.47}, "its_peak": {"eV": 100, "Å²": 14.7}, "BEB_rate_coefficient_for_Maxwellian_electrons_m³_per_s": {"kT = 2 eV": 1.6e-16, "kT = 3 eV": 1.6e-15, "kT = 5 eV": 1.3e-14, "kT = 10 eV": 7.8e-14}, "agreement": "Its first level, at 11.02 eV, is 3% above ωB97M-V's vertical ionisation energy. Its peak is 14% above that on Hartree–Fock's levels, and its rate at kT = 3 eV is 21% above theirs."}, "in_ωB97M-V": {"dipole_moment_D": 1.99, "mean_polarisability_Å³": 9.91}, "atoms_in_ωB97X-D3(BJ)_Å": "Zn 0.000 0.000 0.000; Cl -0.882 -1.414 -1.251; F -0.302 0.481 3.456; C 0.895 0.151 2.954; F 1.713 -0.130 3.972; F 0.705 -1.014 2.255; C 1.467 1.219 2.036; O 0.701 1.387 0.890; H 1.496 2.151 2.612; H 2.502 0.920 1.818", "run_times": ["ωB97X-D3(BJ) relaxations of a neutral species, with its vibrations, and its single points in four functionals and with spin–orbit coupling, and its ions at that structure, its Hartree–Fock orbitals and its dipole in small fields, in PySCF (10 atoms): 900 s on 8 vCPUs (Intel Xeon).", "ωB97X-D3(BJ) single points of a neutral and its cation, with the neutral's Hartree–Fock orbitals and G0W0 levels, in PySCF (10 atoms): 143 s on 8 vCPUs (Intel Xeon)."]}